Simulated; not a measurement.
{"material": "amorphous Ge₂₇Si₂₀Te₅₃", "nominal_atomic_percent": {"Ge": 27.0, "Si": 20.0, "Te": 53.0}, "how_its_cells_were_made": "A learned potential (a NEP) cooled 6 melts of about 100 atoms (starting temperature 1200 K) at 0.7 K/ps, under 0.3 GPa, and another, PET-MAD, annealed them. VASP, in r²SCAN+rVV10 without spin, then relaxed each glass's atoms and volume at 0 K. The melts were cooled under a load, which was chosen to bring six trial glasses near their measured densities. So fast a quench leaves more disorder than a real glass has, and the composition may really crystallise or unmix.", "cell": "Number 2 of 6. One cell's values scatter about the glass's.", "atoms_in_the_cell": {"Ge": 27, "Si": 20, "Te": 53}, "structure": {"method": "A learned potential's quench, last relaxed in r²SCAN+rVV10 by our DFT code.", "cubic_cell_side_angstrom": 14.693, "positions_angstrom": {"Ge": [[7.26, 3.13, 13.88], [1.14, 12.6, 8.78], [11.44, 4.22, 5.81], [8.42, 11.55, 7.72], [3.45, 5.11, 14.11], [0.39, 2.55, 14.13], [5.34, 8.47, 8.61], [11.96, 9.86, 9.2], [14.2, 8.81, 12.91], [10.72, 6.71, 3.04], [7.84, 0.5, 13.95], [8.92, 1.46, 7.21], [0.5, 14.68, 11.41], [1.89, 1.44, 1.41], [8.58, 8.5, 10.66], [11.44, 13.81, 9.77], [5.16, 8.9, 0.55], [13.69, 6.94, 4.9], [8.92, 8.52, 13.15], [11.64, 9.06, 13.32], [7.7, 6.75, 1.6], [10.29, 0.67, 11.28], [0.6, 6.65, 12.35], [9.29, 2.73, 10.49], [4.08, 1.23, 12.49], [3.05, 6.93, 12.06], [1.01, 10.38, 14.24]], "Si": [[3.41, 7.46, 9.71], [7.0, 2.28, 9.83], [1.35, 5.4, 7.09], [1.36, 8.5, 9.02], [8.35, 14.15, 11.87], [8.43, 4.06, 3.97], [6.39, 11.44, 4.34], [7.64, 12.73, 2.81], [7.54, 9.39, 4.6], [1.92, 0.01, 5.44], [13.16, 8.99, 1.66], [3.43, 12.79, 2.56], [0.8, 2.03, 4.78], [0.56, 12.95, 4.67], [7.9, 10.71, 9.94], [11.67, 0.93, 13.23], [6.78, 13.72, 0.88], [14.68, 6.66, 8.47], [8.82, 11.88, 11.72], [5.87, 6.14, 3.03]], "Te": [[11.05, 7.64, 10.4], [6.66, 6.98, 13.9], [4.38, 13.09, 0.22], [3.98, 0.12, 3.97], [12.48, 6.96, 7.26], [9.83, 11.96, 3.57], [2.53, 10.24, 7.5], [12.09, 7.04, 0.42], [10.63, 13.02, 7.41], [0.93, 8.78, 1.74], [9.02, 9.27, 6.63], [6.63, 3.01, 7.49], [9.22, 5.86, 5.53], [1.95, 3.55, 3.14], [5.58, 3.42, 11.63], [6.6, 14.48, 10.06], [12.62, 3.26, 13.5], [5.92, 3.73, 3.78], [12.86, 4.96, 3.42], [1.65, 2.38, 11.7], [2.75, 14.55, 7.78], [0.03, 3.25, 6.88], [3.78, 6.69, 1.65], [8.06, 10.95, 13.88], [13.56, 1.34, 3.31], [6.96, 6.69, 9.86], [2.39, 12.97, 11.23], [10.82, 3.12, 8.44], [13.79, 0.15, 9.17], [4.11, 2.5, 0.25], [3.49, 5.2, 8.41], [9.87, 2.11, 4.65], [9.33, 4.3, 12.53], [6.34, 12.65, 6.57], [8.8, 9.09, 2.38], [11.4, 11.65, 11.37], [5.46, 10.6, 10.3], [9.3, 4.63, 1.62], [12.91, 13.87, 4.9], [4.04, 10.62, 3.69], [0.27, 10.74, 5.89], [10.19, 0.35, 0.5], [1.6, 6.96, 5.12], [0.95, 12.71, 2.18], [5.8, 7.56, 5.11], [0.77, 5.22, 14.6], [7.19, 0.51, 2.93], [13.71, 14.11, 13.47], [12.28, 11.01, 0.54], [3.4, 9.33, 13.19], [12.35, 9.05, 4.06], [14.5, 9.96, 10.46], [14.01, 5.3, 10.5]]}}, "density": {"method": "The volume that VASP's r²SCAN+rVV10 gave after the learned potential's quench.", "known_error": "It was about 4% under the measured density in 32 chalcogenide glasses and films.", "g_per_cm3": 4.86}, "thermal_conductivity": {"method": "Calculated by the harmonic theory of Allen and Feldman, in r²SCAN+rVV10 without spin, by our plane-wave PAW DFT code. That relaxed the cell's atoms again at its volume, to 0.003 eV/Å, and found its force constants by perturbation theory, at 300 eV and Γ. They were interpolated to 4×4×4 wavevectors. The long-ranged forces of the Born charges are left out in this cell, where the filled and empty levels at that k-point, which may be a defect's, lie within 0.5 eV, and the levels there are smeared by 0.05 eV. A mode's diffusivity sums its couplings to the others by the heat flux, and we gave that sum's delta function a Gaussian's standard deviation of 0.36 meV, which is four spacings of the lower half of the modes. The modes have Bose–Einstein statistics, and the structure is frozen at every temperature. Anharmonicity, the long free paths of sound waves, any electrons' heat and a film's interfaces are left out.", "known_error": "It usually reads low, and it failed its check on changes. For about 35 chalcogenide glasses and films at room temperature, it gave a median of about 0.75 of the measured value, and 0.6 to 1.15 for eight in ten. Most bulk selenides read about 0.7, as did Ge₂Sb₂Te₅, the best-measured film, while one laboratory's films and two Te-rich glasses mostly read high. It followed the changes among bulk Ge–Ga–Se glasses, but among like tellurides it did worse than assuming none. Other temperatures are unchecked, and many such glasses soften or crystallise below 600 K.", "at_300_k_w_per_m_k": 0.132, "along_x_y_and_z_at_300_k_w_per_m_k": [0.144, 0.119, 0.134], "by_temperature_w_per_m_k": {"100 K": 0.123, "150 K": 0.129, "200 K": 0.131, "250 K": 0.132, "300 K": 0.132, "400 K": 0.133, "500 K": 0.133, "600 K": 0.134}}, "run_times": ["r²SCAN+rVV10 relaxation, perturbation theory and Allen–Feldman sums in our DFT code (100 atoms): 976 s on 16 vCPUs (AMD EPYC)."]}